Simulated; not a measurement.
{"material": "amorphous SiO₂/largely crystalline HfO₂ with an oxide layer of 75% Li and 25% Sr", "family": "dipole layers between amorphous silica and largely crystalline hafnia", "design": {"dopant": "Sr", "codopant": "Li", "share": 75}, "added_cations_1e14_per_cm2": {"Li": 5.44, "Sr": 1.81}, "method": "Learned potentials made this structure. NEP89 quenched the two films, and PET-MAD relaxed them, and then, with every mass set to 25 u, melted the middle of the stack at 5000 K, held it at 3200 K for 4.5 ps, cooled it to 1400 K in 9 ps and then to 100 K, and relaxed it. r²SCAN at 500 eV (PAW, Γ point, dipole correction) then relaxed it for up to 12 steps, towards 0.12 eV/Å. Atoms tagged 0 stayed where the potentials put them, and those tagged 2 moved as one body. The undoped stacks' and crystalline oxides' values were calculated beforehand in the DFT code, with the same PAW files. A threshold shift is the vacuum step of a blank, which is the same stack with a layer of HfO₂, less this stack's.", "check_against_measurements": "This method missed its check: for six elements, differences between mean shifts were 0.32 V off, where 0.25 was allowed and predicting no change gives 0.44. That supports a large change's direction, and not its size. The other quantities are unchecked. No measured shift was compared for Li. Measured with Sr alone, in other stacks: the most negative of five caps of unknown dose (Kirsch et al., Applied Physics Letters, 2008), whose shifts were 0.25 to 0.6 V in size (Sivasubramani et al., VLSI Symposium 2007).", "limits": "There is no silicon channel, gate metal or fixed charge, and the layer was put at the interface by hand. The potentials have no explicit long-range electrostatics. PET-MAD's energies favour large dipoles more than r²SCAN's do, so it probably exaggerates differences between layers. The slab's free faces can set its gap. The melt's height is fixed by an assumed volume for each oxide, which the added thickness mostly repeats.", "note": "This is one small glass. Its step scatters from glass to glass by 0.6 to 1.2 V, depending on the layer, so only the mean of many is a prediction. A state's shares are as the DFT code divides it among the atoms, and another division would give other shares.", "zero_of_the_shifts": "The blank only adds HfO₂ to HfO₂, which should shift nothing, yet its vacuum step lies 0.26 ± 0.05 V from that of the stack with no layer, for an unknown cause. So the zero of these shifts is unsure by about that much, and those from the blank were mostly more negative than the measured ones.", "threshold_shift_of_all_cells_V": {"mean": -1.035, "standard_error": 0.076, "cells": 128, "mean_from_the_stack_with_no_layer": -0.77}, "r2SCAN": {"vacuum_step_hafnia_less_silica_eV": -0.947, "slab_gap_eV": 4.01, "highest_filled_state_shares": {"O": 0.95, "Si": 0.04, "Hf": 0.0, "Li": 0.01, "Sr": 0.0}, "lowest_empty_state_shares": {"O": 0.42, "Si": 0.01, "Hf": 0.56, "Li": 0.01, "Sr": 0.0}, "threshold_shift_V": -0.603, "largest_force_left_eV_per_angstrom": 0.406, "dopants": {"Li": {"effective_coordination_number": 3.17, "oxygen_bond_angstrom": 1.959, "share_of_its_oxygens_on_Si": 0.63, "share_of_its_oxygens_on_Hf": 0.42}, "Sr": {"effective_coordination_number": 5.2, "oxygen_bond_angstrom": 2.505, "share_of_its_oxygens_on_Si": 0.8, "share_of_its_oxygens_on_Hf": 0.3}}, "Si_O_Si_bridges": 37, "oxygens_on_one_Si": 22, "O_O_bonds": 0}, "structure_from_the_learned_potentials": {"cell_angstrom": [10.5, 10.5, 28.0], "elements": "O O Si O O O O O O O Si O O O Si Si O O Si Si O O Si Si O O Si O Si Si O Si Si Si Si Si O Si Si O Si O Si O O O O O Si O O O O O O Si O O O O O O O Si O O Si O O O O O Hf O O Hf O O O O O Hf Hf Hf O Hf O O O O Hf O O O Hf O O Hf Hf O O O O O O O Hf O O O Hf Hf Hf O O O O O O O O Hf O O O Hf Hf Hf O Hf O Hf O O Hf O O O O Hf Hf Hf O O Li O Li Li O Sr O O Sr Li O Li Li", "tags": "0101110100101101000010010111110001110000000001010000111101111101111110002112122122111122222122111122112112122111211221212211211212222112112212211111111111111", "positions_angstrom": [[8.918, 8.432, 8.412], [4.524, 8.252, 12.101], [9.775, 1.052, 7.178], [9.281, 8.523, 11.138], [2.884, 7.454, 17.097], [7.413, 10.028, 10.3], [4.837, 8.443, 8.01], [0.106, 7.004, 17.288], [6.283, 1.078, 8.626], [0.777, 1.049, 6.591], [7.757, 8.924, 11.486], [5.702, 6.305, 5.582], [0.673, 9.617, 9.821], [4.743, 6.628, 9.994], [7.134, 6.383, 6.454], [3.471, 0.67, 15.298], [3.78, 4.45, 5.327], [2.109, 9.531, 5.466], [1.842, 8.138, 6.307], [5.511, 2.351, 7.98], [7.34, 9.189, 12.966], [2.535, 3.349, 7.28], [4.111, 5.93, 5.977], [8.309, 3.547, 10.49], [6.579, 3.515, 7.757], [3.514, 3.893, 14.203], [0.673, 0.784, 9.839], [2.457, 5.664, 12.843], [1.346, 7.787, 16.479], [10.067, 8.363, 9.724], [4.159, 5.885, 7.601], [8.142, 3.76, 7.48], [2.794, 3.078, 8.85], [8.39, 0.976, 17.845], [2.948, 4.112, 12.652], [0.12, 2.664, 12.195], [8.94, 2.442, 6.879], [2.239, 0.499, 6.164], [9.228, 8.556, 6.821], [8.087, 7.658, 6.052], [5.133, 6.892, 8.444], [8.111, 5.044, 6.454], [3.501, 2.99, 6.016], [4.367, 2.756, 9.049], [4.866, 2.257, 6.506], [0.236, 1.285, 11.332], [2.849, 6.98, 5.658], [6.994, 4.302, 11.072], [3.508, 9.333, 8.339], [3.264, 0.193, 7.445], [6.653, 6.576, 7.996], [2.259, 8.384, 7.876], [0.329, 6.98, 9.696], [9.721, 3.747, 11.295], [4.298, 3.894, 11.746], [5.468, 7.21, 11.376], [0.204, 7.961, 6.364], [2.192, 4.295, 9.68], [7.896, 2.009, 10.494], [5.518, 1.042, 11.324], [6.885, 7.694, 10.773], [0.937, 9.314, 17.0], [8.663, 4.085, 8.99], [6.669, 0.971, 10.258], [3.472, 9.493, 9.898], [9.804, 2.528, 13.598], [5.804, 4.414, 12.17], [1.936, 1.667, 9.336], [1.657, 3.172, 12.403], [9.102, 10.183, 6.569], [2.8, 1.732, 5.233], [9.939, 0.973, 8.798], [10.372, 8.01, 22.34], [4.863, 7.861, 18.804], [6.437, 5.011, 16.835], [6.872, 2.762, 22.342], [1.77, 4.99, 19.009], [1.625, 4.055, 22.714], [3.372, 1.286, 20.953], [6.973, 0.186, 17.49], [10.37, 9.261, 20.756], [3.372, 2.76, 22.34], [2.698, 5.744, 14.918], [0.208, 4.835, 17.608], [1.536, 7.458, 14.935], [8.855, 2.716, 15.353], [8.622, 1.616, 22.767], [3.372, 6.537, 20.955], [6.873, 6.536, 20.954], [8.62, 9.305, 22.714], [8.622, 5.424, 21.242], [1.94, 1.135, 15.489], [10.373, 6.539, 20.951], [1.621, 1.614, 22.765], [10.368, 8.682, 18.767], [6.194, 3.7, 13.566], [4.62, 6.349, 15.191], [3.432, 3.88, 18.644], [3.372, 8.011, 22.342], [5.122, 1.614, 22.766], [1.594, 7.904, 19.335], [1.34, 4.892, 16.056], [10.371, 1.288, 20.954], [3.778, 10.203, 16.681], [5.694, 6.009, 12.437], [5.122, 6.864, 22.766], [4.937, 6.454, 17.248], [6.871, 9.26, 20.758], [10.371, 4.012, 20.76], [6.46, 7.792, 16.858], [6.65, 8.854, 18.572], [5.05, 1.171, 17.612], [6.873, 8.009, 22.341], [8.453, 8.017, 18.696], [8.668, 5.184, 18.979], [5.118, 4.055, 22.715], [8.618, 4.056, 22.716], [0.457, 2.798, 17.962], [6.872, 1.287, 20.955], [5.377, 2.802, 18.601], [8.624, 6.864, 22.767], [5.122, 0.174, 21.241], [9.391, 1.127, 16.551], [6.959, 2.584, 15.824], [3.372, 4.011, 20.756], [1.301, 1.14, 17.384], [7.017, 4.109, 18.581], [1.621, 0.175, 21.239], [3.858, 4.617, 16.811], [5.122, 5.425, 21.242], [5.121, 9.305, 22.715], [8.62, 0.176, 21.241], [6.872, 4.01, 20.758], [9.104, 0.04, 18.962], [3.108, 8.941, 18.676], [1.62, 9.305, 22.712], [3.058, 1.997, 17.995], [4.082, 0.092, 13.96], [3.372, 9.259, 20.757], [10.372, 2.76, 22.342], [5.345, 3.818, 15.401], [1.621, 5.425, 21.242], [1.621, 6.864, 22.767], [4.98, 10.356, 19.116], [5.24, 1.396, 13.057], [4.517, 1.926, 15.728], [7.064, 8.848, 8.865], [0.515, 5.074, 9.658], [5.118, 5.248, 19.075], [5.532, 8.568, 14.34], [9.193, 4.318, 16.317], [1.61, 0.015, 19.087], [2.386, 7.397, 10.873], [9.917, 2.667, 19.492], [8.143, 2.408, 18.539], [8.232, 6.654, 17.34], [4.273, 10.092, 11.425]]}, "structure_after_r2SCAN": {"cell_angstrom": [10.5, 10.5, 28.0], "elements": "O O Si O O O O O O O Si O O O Si Si O O Si Si O O Si Si O O Si O Si Si O Si Si Si Si Si O Si Si O Si O Si O O O O O Si O O O O O O Si O O O O O O O Si O O Si O O O O O Hf O O Hf O O O O O Hf Hf Hf O Hf O O O O Hf O O O Hf O O Hf Hf O O O O O O O Hf O O O Hf Hf Hf O O O O O O O O Hf O O O Hf Hf Hf O Hf O Hf O O Hf O O O O Hf Hf Hf O O Li O Li Li O Sr O O Sr Li O Li Li", "tags": "0101110100101101000010010111110001110000000001010000111101111101111110002112122122111122222122111122112112122111211221212211211212222112112212211111111111111", "positions_angstrom": [[8.918, 8.432, 8.412], [4.515, 8.257, 12.082], [9.775, 1.052, 7.178], [9.276, 8.469, 11.121], [2.758, 7.715, 16.639], [7.477, 10.041, 10.269], [4.837, 8.443, 8.01], [-0.006, 7.244, 16.794], [6.283, 1.078, 8.626], [0.777, 1.049, 6.591], [7.768, 8.935, 11.467], [5.702, 6.305, 5.582], [0.666, 9.603, 9.817], [4.719, 6.633, 9.984], [7.134, 6.383, 6.454], [3.338, 0.84, 14.864], [3.78, 4.45, 5.327], [2.109, 9.531, 5.466], [1.842, 8.138, 6.307], [5.511, 2.351, 7.98], [7.379, 9.25, 12.939], [2.535, 3.349, 7.28], [4.111, 5.93, 5.977], [8.441, 3.533, 10.469], [6.579, 3.515, 7.757], [3.52, 4.142, 13.835], [0.676, 0.773, 9.824], [2.428, 5.724, 12.366], [1.234, 8.034, 15.992], [10.06, 8.332, 9.706], [4.159, 5.885, 7.601], [8.142, 3.76, 7.48], [2.794, 3.078, 8.85], [8.287, 1.235, 17.344], [2.989, 4.193, 12.22], [0.208, 2.665, 12.116], [8.94, 2.442, 6.879], [2.239, 0.499, 6.164], [9.228, 8.556, 6.821], [8.087, 7.658, 6.052], [5.133, 6.892, 8.444], [8.111, 5.044, 6.454], [3.501, 2.99, 6.016], [4.367, 2.756, 9.049], [4.866, 2.257, 6.506], [0.266, 1.23, 11.338], [2.849, 6.98, 5.658], [7.237, 4.38, 11.133], [3.508, 9.333, 8.339], [3.264, 0.193, 7.445], [6.653, 6.576, 7.996], [2.259, 8.384, 7.876], [0.384, 6.987, 9.696], [9.929, 3.738, 11.106], [4.528, 3.798, 11.647], [5.439, 7.206, 11.352], [0.204, 7.961, 6.364], [2.339, 4.231, 9.867], [7.94, 2.025, 10.513], [5.569, 1.053, 11.288], [6.846, 7.738, 10.757], [0.846, 9.557, 16.517], [8.663, 4.085, 8.99], [6.724, 0.975, 10.238], [3.484, 9.585, 9.888], [9.739, 2.692, 13.416], [5.98, 4.428, 12.123], [1.913, 1.682, 9.305], [1.763, 3.108, 12.298], [9.102, 10.183, 6.569], [2.8, 1.732, 5.233], [9.939, 0.973, 8.798], [10.225, 8.275, 21.863], [4.696, 8.117, 18.436], [6.277, 5.357, 16.425], [6.724, 3.027, 21.865], [1.579, 5.215, 18.527], [1.478, 4.32, 22.237], [3.225, 1.552, 20.476], [6.886, 0.381, 17.094], [10.223, 9.526, 20.279], [3.225, 3.026, 21.863], [2.566, 5.934, 14.476], [0.024, 5.065, 17.127], [1.456, 7.678, 14.442], [8.362, 3.047, 14.815], [8.475, 1.881, 22.289], [3.225, 6.803, 20.477], [6.726, 6.802, 20.477], [8.473, 9.57, 22.237], [8.475, 5.69, 20.764], [1.822, 1.327, 15.054], [10.226, 6.804, 20.473], [1.474, 1.879, 22.287], [10.227, 8.905, 18.276], [6.467, 3.764, 13.568], [4.456, 6.558, 14.834], [3.248, 4.064, 18.237], [3.225, 8.276, 21.864], [4.974, 1.88, 22.289], [1.475, 8.184, 18.865], [1.169, 5.107, 15.573], [10.224, 1.553, 20.477], [3.764, 10.416, 16.216], [5.724, 5.99, 12.389], [4.975, 7.13, 22.289], [4.737, 6.718, 16.906], [6.724, 9.525, 20.281], [10.224, 4.277, 20.283], [6.266, 8.032, 16.474], [6.472, 9.11, 18.156], [5.033, 1.495, 17.114], [6.726, 8.275, 21.864], [8.295, 8.282, 18.276], [8.494, 5.373, 18.454], [4.97, 4.32, 22.238], [8.471, 4.322, 22.239], [0.268, 3.037, 17.483], [6.725, 1.553, 20.477], [5.135, 2.999, 18.361], [8.477, 7.129, 22.289], [4.975, 0.439, 20.764], [9.017, 1.516, 15.925], [6.576, 2.897, 16.135], [3.224, 4.276, 20.279], [1.156, 1.394, 16.928], [6.868, 4.2, 18.049], [1.473, 0.44, 20.762], [3.663, 4.843, 16.42], [4.974, 5.69, 20.765], [4.974, 9.57, 22.237], [8.473, 0.441, 20.764], [6.724, 4.275, 20.281], [9.243, 0.303, 18.263], [2.977, 9.242, 18.203], [1.473, 9.57, 22.235], [2.925, 2.243, 17.438], [3.83, 0.226, 13.484], [3.225, 9.524, 20.28], [10.225, 3.026, 21.865], [5.122, 4.113, 15.173], [1.474, 5.69, 20.765], [1.473, 7.13, 22.289], [4.861, 10.641, 18.628], [4.725, 1.751, 12.704], [4.437, 2.091, 15.172], [7.046, 8.824, 8.881], [0.679, 5.124, 9.891], [4.928, 5.471, 18.62], [5.451, 8.87, 14.236], [8.956, 4.494, 15.824], [1.541, 0.304, 18.619], [2.262, 7.843, 11.064], [9.787, 2.905, 19.04], [8.05, 2.536, 18.274], [7.932, 6.865, 16.948], [4.302, 10.151, 11.464]]}, "run_times": ["melt and quench of 2 cells with the learned potential PET-MAD, 64 runs (157 atoms): 3,216 to 5,076 s each on 4 vCPUs (AMD EPYC).", "r²SCAN relaxation, 128 runs (157 atoms): 80 to 782 s each on 16 vCPUs (AMD EPYC, Intel Xeon).", "HSE06 single point, 4 runs (157 atoms): 375 to 654 s each on 16 vCPUs (AMD EPYC)."]}